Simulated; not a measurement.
{"formula": "CsYbGaTe3", "space_group": "Cmcm", "property": "magnetic ground state among collinear orders", "method": {"name": "r²SCAN+rVV10", "program": "dft", "known_error": "On compounds of Ce, Yb and the actinides in our tests, it told rightly whether a magnet has a net moment or is an antiferromagnet in 29 of 41, and gave moments to 30 of 43 that have no magnetic order. Its competing phases and elements may have used any of our builds. Put on one zero, their energies agreed within 0.13 meV per atom in nine of ten, but about one magnetic run in fifty ended in another state."}, "notes": ["The moments are spins alone, and a site's is that within a sphere whose radius is about 0.4 of its atom's shortest bond.", "The values with spin–orbit coupling rest on a further run, with no atom moved and the spins started along c. All the others leave it out.", "r²SCAN binds trivalent Yb too weakly, by about 0.6 eV for each Yb atom beyond its usual error, and divalent YbCl₂ by 0.4, in our tests against measurement.", "r²SCAN+rVV10 can give a metal moments that are too large, or that the real one lacks, and can choose the wrong order."], "caution": "Some of these results are doubtful; see the notes after them.", "structure": {"cell": {"a": 4.489, "b": 16.686, "c": 11.778}, "sites": [["Cs", "4c", 0, 0.2568, 0.25], ["Yb", "4a", 0, 0, 0], ["Ga", "4c", 0, 0.5401, 0.25], ["Te", "4c", 0, 0.9441, 0.25], ["Te", "8f", 0, 0.376, 0.5622]], "relaxed_in": "r²SCAN+rVV10", "starting_structure": "a calculated one from the Open Quantum Materials Database"}, "values": {"magnetic_order": "ferromagnetic", "kind_of_order_is_decided_in_this_method": false, "net_moment_μB_per_formula_unit": 0.22, "magnetisation_T": 0.011, "site_moments_μB": {"Yb": 0.21}, "spin_polarisation_at_fermi_level_percent": -84, "with_spin_orbit": {"sizes_of_spin_moments_μB": {"Yb": 0.15}, "net_spin_moment_μB_per_formula_unit": 0.15}, "without_it_on_the_same_k_points": {"sizes_of_spin_moments_μB": {"Yb": 0.2}, "net_spin_moment_μB_per_formula_unit": 0.2}, "list_of_orders": [{"order": "parallel spins", "energy_meV_per_magnetic_atom": 0}, {"order": "spins opposed in none of the Yb–Yb pairs at 4.50 Å, none at 5.89 Å and all at 8.63 Å", "energy_meV_per_magnetic_atom": 0.1}, {"order": "spins opposed in none of the Yb–Yb pairs at 4.50 Å, half at 5.89 Å and all at 8.63 Å", "energy_meV_per_magnetic_atom": 0.2}, {"order": "spins opposed in none of the Yb–Yb pairs at 4.50 Å, half at 5.89 Å and none at 8.63 Å", "energy_meV_per_magnetic_atom": 0.2}, {"order": "spins opposed in none of the Yb–Yb pairs at 4.50 Å, all at 5.89 Å and none at 8.63 Å", "energy_meV_per_magnetic_atom": 0.4}]}, "ground_state": {"method": "r²SCAN+rVV10", "program": "dft", "energy_above_hull_meV_per_atom": 28}, "notes_on_the_results": {"notes": ["By their coarse meshes of k-points, the list's energies can be several meV off.", "The polarisation is averaged over about 0.1 eV, and is negative since it favours the minority spin.", "The magnetic order is undecided, since the lowest states are too close to rank with confidence. The values are for one of them. The pairs that Te bridges at over 140° are Yb–Te–Yb at 5.89 Å (145°).", "This is the lowest state found from ten collinear starts. The list's distances and energies, per Yb, are from rougher runs with fewer k-points, on the structure relaxed from parallel spins. With the two compared states relaxed and with the full k-points, the best other state lies within 0.1 meV per Yb of it. The list leaves out further states, from +0.4 up.", "r²SCAN puts ytterbium's filled 4f states too high, which often closes a gap, and then makes its magnetic order and spin polarisation unreliable. In that functional the crystal's electrons nearly fill whole bands, so the real one may well be a semiconductor.", "Spin–orbit coupling takes the ground state's density of states at the Fermi level from 0.70 to 1.44 per eV per atom. So large a change may come from a sharp peak, and is then unreliable.", "Its moment on Yb probably comes from its 4f states lying too high, since divalent Yb has none."]}}